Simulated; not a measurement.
{"formula": "AgMnSe2", "space_group": "P-3m1", "property": "relaxed structure and formation energy", "method": {"name": "r²SCAN", "program": "dft", "known_error": "On magnetic metals in our tests, it missed measured formation enthalpies by 0.08 eV per atom and volumes by 2% on average. Its competing phases and elements may have used any of our builds. Put on one zero, their energies agreed within 0.13 meV per atom in nine of ten, but about one magnetic run in fifty ended in another state."}, "notes": ["A learned potential took the relaxation's first steps, and DFT finished it. No distortion of lower symmetry was looked for, except any that an order of spins or orbitals brings, so the crystal may be unstable against one.", "The hull is built from a list of measured and predicted phases of these elements, in the same method. Most of those were relaxed by a learned potential and then loosely by DFT, which in a few left the potential's cell as it was.", "In our tests the cohesive energies of 22 transition metals missed by 0.4 eV per atom on average, and a compound carries its elements' errors in proportion.", "The states at the Fermi level are averaged over about 0.1 eV.", "The formation energy is relative to fcc Ag, antiferromagnetic δ-Mn (lower in r²SCAN than its usual form) and trigonal Se.", "Without a U, r²SCAN can turn an insulating sulfide or selenide with moments into a metal, as r²SCAN did GaV₄S₈ in our tests, though most such metals had no gap in HSE06 either.", "r²SCAN can give a metal moments that are too large, or that the real one lacks, and can choose the wrong order."], "caution": "Some of these results are doubtful; see the notes after them.", "values": {"formation_energy_eV_per_atom": -0.511, "energy_above_hull_meV_per_atom": 26, "cohesive_energy_eV_per_atom": 3.3, "band_gap_eV": 0.0, "states_at_fermi_level_per_eV_per_atom": 0.34, "unenhanced_sommerfeld_coefficient_mJ_per_K2_per_mol_of_atoms": 0.81, "density_g_per_cm3": 6.56, "volume_Å3_per_atom": 20.3, "magnetic_order": "ferromagnetic", "kind_of_order_is_decided_in_this_method": false, "net_moment_μB_per_formula_unit": 4.0, "dimensions_of_bonding": 3, "is_polar": false, "nearest_neighbours_Å": {"Mn–Se": 2.63, "Ag–Se": 2.83}, "neighbours": {"Ag": "6 Se at 2.83 Å [AgSe₆ octahedron, angles 85 to 95°]", "Mn": "6 Se at 2.63 Å [MnSe₆ octahedron, angles 87 to 93°]", "Se": "3 Mn at 2.63 Å and 3 Ag at 2.83 Å"}, "shortest_distances_of_other_pairs_Å": {"Ag–Mn": 3.22, "Ag–Ag": 3.82, "Mn–Mn": 3.82}, "lowest_mixture_of_other_formulas": [{"formula": "Ag2Se", "space_group": "P2_12_12_1", "share_of_atoms": 0.375, "formation_energy_eV_per_atom": -0.132, "structure_is_from": "the Materials Project"}, {"formula": "MnSe2", "space_group": "P-3m1", "share_of_atoms": 0.375, "formation_energy_eV_per_atom": -0.675, "structure_is_by_analogy": true}, {"formula": "MnSe", "space_group": "F-43m", "share_of_atoms": 0.25, "formation_energy_eV_per_atom": -0.94, "structure_is_from": "the Materials Project"}], "energy_above_that_mixture_meV_per_atom": 26}, "structure": {"cell": {"a": 3.818, "c": 6.433}, "sites": [["Ag", "1a", 0, 0, 0], ["Mn", "1b", 0, 0, 0.5], ["Se", "2d", "1/3", "2/3", 0.2767]], "relaxed_in": "r²SCAN", "before_relaxation": {"source": "a calculated one from the Alexandria database", "space_group": "R-3m", "cell": {"a": 3.76, "c": 23.29}, "sites": [["Ag", "3a", 0, 0, 0], ["Mn", "3b", 0, 0, 0.5], ["Se", "6c", 0, 0, 0.1075]]}}, "notes_on_the_results": {"notes": ["The crystal's relaxation began in space group R-3m with 4 atoms in the primitive cell, and didn't keep that symmetry.", "Through its 6 Se, Ag shares faces with 2 Mn, edges with 6 Ag, and corners with 12 Mn. Through its 6 Se, Mn shares faces with 2 Ag, edges with 6 Mn, and corners with 12 Ag.", "The MnSe₂ in the mixture lies 46 meV per atom below a measured form, which is in space group Pa-3 (COD 1010097).", "The MnSe in the mixture lies 40 meV per atom below its usual form, which is in space group Fm-3m (COD 1541251).", "Another structure of this formula, one built by analogy with a form of AgCrSe₂, in space group R3m, lies 4 meV per atom above the crystal, which counts as a tie, and its volume is about 8% larger.", "The magnetic order is undecided, since an order that lay near or below parallel spins in rougher runs has no final run on this structure."]}, "run_times": {"relaxation_and_ground_state": ["The learned potential PET-OMat, first guess at the structure, which DFT may not use (4 atoms): 9 s on 4 vCPUs (Intel Xeon).", "r²SCAN single point, 10 runs (spin-polarised): from 10 s (4 atoms, 100 k-points) to 36 s (4 atoms, 1,600 k-points, light settings) on 4 vCPUs (Intel Xeon), summing to 3.3 min.", "r²SCAN single point, 13 runs (spin-polarised): from 14 s (8 atoms, 392 k-points, light settings) to 81 s (16 atoms, 400 k-points, light settings) on 16 vCPUs (Intel Xeon), summing to 7.0 min.", "r²SCAN relaxation, 2 runs (4 atoms, 400 k-points, spin-polarised): 23 s (7 steps) and 31 s (6 steps) on 4 vCPUs (Intel Xeon).", "r²SCAN relaxation, 8 runs (spin-polarised): from 19 s (8 atoms, 200 k-points, 6 steps) to 47 s (4 atoms, 2,700 k-points, 5 steps) on 16 vCPUs (Intel Xeon), summing to 4.3 min.", "r²SCAN single point with band energies, 3 runs (4 atoms, 2,601 k-points, spin-polarised): from 27 s (bands at 37 k-points) to 31 s (bands at 727 k-points) on 16 vCPUs (Intel Xeon), summing to 87 s.", "Together these used 3.7 vCPU-hours."]}}